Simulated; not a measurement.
{"formula": "Ba4AgGe3", "space_group": "Pmm2", "property": "plasma frequency and Fermi velocity", "method": {"name": "r²SCAN", "program": "The DFT code and BoltzTraP2 26.3.1", "known_error": "In our tests on 28 metals, its plasma frequencies missed the measured ones by 13% in the median and were mostly too high, most of all in the magnets Fe and FeSn, at 1.7 and 2.6 times the measured."}, "notes": ["BoltzTraP2 interpolated the bands from 900 irreducible k-points. The sums over the Fermi surface are at 300 K, without spin–orbit coupling. The plasma frequency is Drude's, unscreened. All electrons are taken to have one mean free path λ, which isn't calculated. Correlations that make electrons heavier are left out.", "These are the figures of the magnetic order that is given, and can change much with that order."], "caution": "The crystal's structure or ground state is in some doubt; see the notes after the results.", "structure": {"cell": {"a": 4.553, "b": 4.99, "c": 12.104}, "sites": [["Ba", "1a", 0, 0, 0], ["Ba", "1b", 0, 0.5, 0.487], ["Ba", "1c", 0.5, 0, 0.2685], ["Ba", "1d", 0.5, 0.5, 0.7663], ["Ag", "1a", 0, 0, 0.6807], ["Ge", "1b", 0, 0.5, 0.1947], ["Ge", "1c", 0.5, 0, 0.5678], ["Ge", "1d", 0.5, 0.5, 0.0687]], "relaxed_in": "r²SCAN", "starting_structure": "a calculated one from the Alexandria database"}, "values": {"plasma_frequency_eV": 1.84, "rms_fermi_velocity_1e5_m_per_s": 3.61, "resistivity_times_mean_free_path_1e-16_ohm_m2": 59.8, "lowest_plasma_frequency_eV": 0.64, "highest_plasma_frequency_eV": 2.69, "resistivity_times_mean_free_path_along_best_axis_1e-16_ohm_m2": 31.4, "resistivity_times_mean_free_path_along_worst_axis_1e-16_ohm_m2": 308, "spin_polarisation_of_current_percent": -40}, "ground_state": {"method": "r²SCAN", "program": "dft", "energy_above_hull_meV_per_atom": 66, "magnetic_order": "ferromagnetic", "kind_of_order_is_decided_in_this_method": false}, "notes_on_the_results": {"notes": ["The plasma frequency is 2.69 eV along a, 1.58 along b and 0.64 along c, with a root mean square of 1.84.", "The resistivity times λ is 31.4 × 10⁻¹⁶ Ω m² along a, 66.0 along b and 308 along c, with a harmonic mean of 59.8.", "The mean plasma frequency is 1.01 eV for the majority spin and 1.54 eV for the minority spin, which add in squares. In these sums the two spins have 0.15 and 0.20 states per eV and atom, with root-mean-square velocities of 3.03 and 3.99 × 10⁵ m/s. With one relaxation time, the current's spin polarisation is 40%, in favour of the minority spin.", "The remaining notes are on the crystal's structure and ground state.", "The magnetic order is undecided, since no order with opposed spins was tried. DFT often gives a metal weak moments that the real one lacks, so this one's may not be real."]}, "run_times": {"this_property": ["r²SCAN single point with band energies, 7 runs (8 atoms, 336 k-points, spin-polarised): from 31 s (bands at 64 k-points) to 84 s (bands at 900 k-points) on 16 vCPUs (AMD EPYC), summing to 6.0 min.", "BoltzTraP2, band interpolation and Boltzmann transport, 4 runs (8 atoms): from 4 s (9 bands, 64 irreducible k-points) to 9 s (10 bands, 900 irreducible k-points) on 4 vCPUs (AMD EPYC), summing to 23 s.", "Together these used 97 vCPU-minutes."]}}